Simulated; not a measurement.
{"formula": "Co5CrO12", "space_group": "P-1", "property": "Bader charges", "method": {"name": "r²SCAN+U+rVV10 (U = 2.3 eV on Co and 1 eV on Cr), with Bader's analysis of the density", "program": "our DFT code", "known_error": "In our tests on over 100 crystals, our DFT code's and VASP's mean charges of an element differed by 0.01 e in the median, and by about 0.3 e at most, in perchlorates, where our DFT code's match a calculation with all the electrons."}, "notes": ["Sites are numbered by element in the order of the structure's list, and are given only where an element's atoms differ by 0.05 e or more.", "A Bader charge is not an oxidation state: in a salt it's usually smaller, and in an alloy it also counts how the atoms share the space.", "Our own script averages the atoms' charges, and gives any maximum of the density on a bond between two like atoms of a non-metal or metalloid to those atoms.", "The remaining notes are on the crystal's structure and ground state.", "In our tests on oxides, the gap in r²SCAN with a U missed measured ones by 0.5 eV on average, and was about as often too wide as too narrow.", "r²SCAN+U+rVV10 can choose the wrong magnetic order, or give one to a crystal that really has none.", "With a U, an order of the d orbitals can distort a crystal far more than it really does."], "caution": "The crystal's structure or ground state is in some doubt; see the notes after the results.", "values": {"mean_charges_e": {"Co": 1.68, "Cr": 2.1, "O": -0.88}, "charges_of_unlike_sites_e": {"O1": -0.84, "O2": -0.89, "O3": -0.91, "O4": -0.84, "O5": -0.85, "O6": -0.91}, "mean_basin_volumes_Å3": {"Co": 6.7, "Cr": 6.7, "O": 11.6}}, "structure": {"cell": {"a": 4.851, "b": 4.851, "c": 8.863, "alpha": 84.59, "beta": 79.83, "gamma": 61.06}, "sites": [["Co", "1a", 0, 0, 0], ["Co", "2i", 0.1665, 0.6665, 0.5], ["Co", "2i", 0.3333, 0.3334, 0.0001], ["Cr", "1f", 0.5, 0, 0.5], ["O", "2i", 0.0341, 0.668, 0.894], ["O", "2i", 0.1241, 0.3394, 0.6095], ["O", "2i", 0.1961, 0.0064, 0.3917], ["O", "2i", 0.2995, 0.6654, 0.106], ["O", "2i", 0.3674, 0.0015, 0.8936], ["O", "2i", 0.4703, 0.66, 0.6083]], "relaxed_in": "r²SCAN+U+rVV10 (U = 2.3 eV on Co and 1 eV on Cr)", "starting_structure": "a calculated one from the Alexandria database"}, "ground_state": {"method": "r²SCAN+U+rVV10", "program": "our DFT code", "energy_above_hull_meV_per_atom": 224, "magnetic_order": "antiferromagnetic", "kind_of_order_is_decided_in_this_method": false}, "notes_on_the_results": {"notes": ["The remaining notes are on the crystal's structure and ground state.", "The crystal's relaxation began in space group C2/m with 18 atoms in the primitive cell, and didn't keep that symmetry.", "The magnetic order is undecided, since the lowest states are too close to rank with confidence.", "In rougher runs, whose k-points may differ, another magnetic order lies only 0.3 meV per Co or Cr atom below the one that is given, and has a gap in r²SCAN+U+rVV10 that is about 0.3 eV narrower."]}, "run_times": {"this_property": ["Our DFT code, r²SCAN+U+rVV10 single point with Bader charges (36 atoms, 128 k-points, spin-polarised): 3.5 min on 16 vCPUs (AMD EPYC)."]}}